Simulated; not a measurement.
{"step": "CH3CH2OH* → CH3CH2O* + H*", "face": "W(110)", "about": "Part of a network of reactions for the thermal atomic layer deposition of W on itself. The slab was cut from the crystal at rev-vdW-DF2's lattice (a = 3.172 Å), and is 6.7 Å thick, with its lowest 50% of atoms held. In rev-vdW-DF2's tests of this slab with Cl, CO and an adatom, a finer k-mesh than the energies' moved an energy of adsorption by up to 0.04 eV (2.1%), a wider cell (where the site was the same) by 0.010 eV (0.5%), and more held layers by 0.02 eV (0.8%), where the percentages are of those energies' mean size.", "method": "Plane-wave PAW DFT in our DFT code. rev-vdW-DF2 made the structures and vibrations, from starts that learned potentials proposed, and r²SCAN+rVV10, optB88-vdW and RPBE are single points on those structures. optB88-vdW is close kin to rev-vdW-DF2, so their agreement shows little, and RPBE has no dispersion, so it binds large fragments too weakly. A star marks what is adsorbed. Each fragment is alone in its cell on a clean face, where a film that grows is crowded and rough. Energies are electronic, with no zero-point energy unless they say so. The slab is W64, with its lowest 32 atoms held, in a cell of 1.14 nm² by 25 Å, with a dipole correction. Its k-mesh is 3×3 for structures and 3×3 for energies, which are extrapolated from a Gaussian smearing of 0.2 eV. Each energy had a search for lower electronic states. rev-vdW-DF2's also tested for a magnet, and the other methods have spin only where it found one. Wavenumbers are with the slab held still, so by the reduced mass the stretch of a bond to one of its atoms is too low, by up to about half where that atom is much the lighter. Reactants and products are each at their lowest found, and apart, from runs that aren't among those timed here. Free molecules and solids were relaxed in rev-vdW-DF2 too, in cells and meshes of their own, and each method has one cutoff for them and the slab. Atoms count as bonded within 1.22 times the sum of their covalent radii plus 0.1 Å, and hollows of different stacking aren't told apart.", "search": "The learned potential PET-MAD began 18 scans and 40 guesses with the bonds half made, and refined the lowest, which it also tried at 24 other places. Another learned potential climbed from 32 copies of the lowest tops. DFT tried 4 of the lowest paths, and a lower one may exist. Moves between sites and conformers are taken to be faster than the step. One calculator jumped between all these structures, which is the likely cause of any warning on its trajectory's energy.", "known_errors": ["Against 15 barriers of small molecules on Ru, Rh, Ir and NiAl, derived from measurements (three are those of functionals that match molecular beams, one of them RPBE), the mean absolute error was 0.41 eV (46% of the mean size) in rev-vdW-DF2, 0.50 (55%) in r²SCAN+rVV10, 0.35 (39%) in optB88-vdW and 0.16 (18%) in RPBE. On average rev-vdW-DF2 put the 7 from the gas 0.56 eV (77%) too low, the 5 splittings on the surface 0.29 eV (31%) too low and the 3 recombinations 0.28 eV (22%) too high. In rev-vdW-DF2, 29 differences between them of over 0.2 eV (0.87 on average) were 58% off, and 86% had the right sign. So rev-vdW-DF2 missed our pass mark (0.2 eV and 25%, with differences under 50% off and 85% right in sign). RPBE met it. Trends between faces are barely tested. No measured case had a halogen, a precursor or a large ligand, or was on Mo or a silicide.", "A random 162 steps were searched again on PET-MAD alone, about three times as hard and from another seed. In rev-vdW-DF2 its top was over 0.1 eV lower (about 14% of a typical barrier) in 24, and that much higher in 11. Only 10 of the lower ones were converged saddles that lead to the products, and those were at most 0.5 eV lower.", "As a test of the program alone, VASP made r²SCAN+rVV10 single points on the same structures for 1099 steps of smaller fragments without spin. Its barriers differed from our DFT code's by a mean 0.004 eV (0.6% of their mean size), and by at most 0.03."], "outcome": "The top is a saddle that was converged on DFT's forces, with a negative curvature along its mode. DFT relaxations from its two sides gave the structures before and after it. Those could stop at 0.05 eV/Å, so either may be a shelf and no true minimum.", "top_above_the_reactants_eV": {"rev-vdW-DF2": 0.31, "r²SCAN+rVV10": 0.31, "optB88-vdW": 0.36, "RPBE": 0.45, "range": "0.14 eV, 39% of their mean size (0.05 eV without RPBE)"}, "top_above_the_free_molecule_eV": {"rev-vdW-DF2": -0.66, "r²SCAN+rVV10": -0.83, "optB88-vdW": -0.65, "RPBE": 0.18, "range": "1.01 eV, 174% of their mean size (0.18 eV without RPBE)", "signs": "differ, but only by RPBE's"}, "reaction_energy_eV": {"rev-vdW-DF2": -1.52, "r²SCAN+rVV10": -1.72, "optB88-vdW": -1.5, "RPBE": -1.25, "range": "0.47 eV, 31% of their mean size (0.22 eV without RPBE)", "signs": "agree"}, "rates": {"about": "By transition-state theory, at kT/h over the highest in free energy of the top and the two sides, with no tunnelling, diffusion or count of equivalent paths. Where two fragments meet, a constant is per site, and is to be multiplied by both coverages. The adsorbate's atoms vibrate harmonically on a rigid slab, with imaginary modes and those under 50 cm⁻¹ raised to that, which understates the entropy of what is loosely bound.", "°C": [200, 300, 400], "forward": {"rev-vdW-DF2_zero_point_change_to_the_top_eV": -0.18, "rev-vdW-DF2_prefactor_over_the_top_at_300_°C_per_s": "2.5e+12", "log10_rate_constant_per_s": {"rev-vdW-DF2": [10.9, 11.2, 11.4], "r²SCAN+rVV10": [11.0, 11.3, 11.5], "optB88-vdW": [10.4, 10.8, 11.1], "RPBE": [9.4, 10.0, 10.4], "range": [1.6, 1.3, 1.1], "range_without_RPBE": [0.6, 0.5, 0.4]}}, "backward": {"rev-vdW-DF2_zero_point_change_to_the_top_eV": -0.06, "rev-vdW-DF2_prefactor_over_the_top_at_300_°C_per_s": "2.2e+13", "log10_rate_constant_per_s": {"rev-vdW-DF2": [-5.6, -2.2, 0.1], "r²SCAN+rVV10": [-7.7, -3.9, -1.3], "optB88-vdW": [-5.9, -2.5, -0.1], "RPBE": [-4.2, -1.1, 1.1], "range": [3.5, 2.8, 2.4], "range_without_RPBE": [2.1, 1.7, 1.4]}}, "from_the_gas": {"about": "Of an ideal gas that is trapped at every collision, and then either leaves or takes this step, on 15 sites a nm².", "collisions_per_site_and_s_at_10_Pa": [12000.0, 11000.0, 10000.0], "log10_chance_per_collision": {"rev-vdW-DF2": [0.0, 0.0, 0.0], "r²SCAN+rVV10": [0.0, 0.0, 0.0], "optB88-vdW": [0.0, 0.0, 0.0], "RPBE": [-4.7, -4.4, -4.2], "range": [4.7, 4.4, 4.2], "range_without_RPBE": [0.0, 0.0, 0.0]}}}, "in_rev-vdW-DF2": {"apart": {"CH3CH2OH*": "O to 1 W", "CH3CH2O*": "O to 3 W", "H*": "H to 3 W"}, "along_the_path": {"before": {"eV_against_the_top_on_the_structures_mesh": -0.23, "parting_O8–H9_Å": 0.99, "bonded": "O to 2 W"}, "top": {"eV_against_the_top_on_the_structures_mesh": 0.0, "parting_O8–H9_Å": 1.2, "bonded": "O to 2 W"}, "after": {"eV_against_the_top_on_the_structures_mesh": -1.57, "parting_O8–H9_Å": 2.69, "bonded": "O to 2 W; H to 2 W"}}, "at_the_top": {"bonds_to_the_slab_Å": {"O8–W(s)": [2.26, 2.29]}, "own_bonds_Å": {"C1–H2": 1.1, "C1–H3": 1.1, "C1–H4": 1.1, "C1–C5": 1.51, "C5–H6": 1.1, "C5–H7": 1.1, "C5–O8": 1.47, "O8–H9": 1.2}, "bader_charge_e": -0.33, "bader_charges_e": {"C1": 0.02, "H2": 0.01, "H3": 0.01, "H4": 0.02, "C5": 0.4, "H6": 0.03, "H7": 0.03, "O8": -1.1, "H9": 0.23}, "work_function_eV": {"clean": 5.02, "with_it": 4.3}, "d_band_centre_of_the_bonded_atoms_when_clean_eV": 0.0, "largest_move_of_a_slab_atom_Å": 0.08, "wavenumbers_cm-1": "1220i 52 65 87 172 215 259 294 479 697 783 806 972 1073 1112 1226 1267 1346 1364 1430 1435 1449 2939 2943 2991 3014 3023", "structure_Å": "C1 0.00 0.00 3.83; H2 -0.18 1.08 3.95; H3 -0.83 -0.43 3.26; H4 0.01 -0.46 4.83; C5 1.32 -0.27 3.15; H6 2.17 0.18 3.68; H7 1.51 -1.34 3.01; O8 1.33 0.31 1.79; H9 0.79 1.36 1.56; W(s) -0.06 -0.04 0.01; W(s) 2.74 -0.05 0.06"}}, "notes": ["No barrier was sought between the gas and its adsorbed state."], "run_times": ["a search for a fragment's poses with the learned potential PET-MAD (73 atoms): 358 s on 16 vCPUs (Intel Xeon).", "a search for a step's saddles with the learned potential PET-MAD (73 atoms): 738 s on 16 vCPUs (AMD EPYC).", "rev-vdW-DF2 search for a saddle and its ends in our DFT code, with the learned potential PET-MAD choosing the steps, 2 runs (73 atoms): 990 to 2,446 s each on 16 vCPUs (AMD EPYC, Intel Xeon).", "rev-vdW-DF2 relaxation of a slab in our DFT code (64 atoms): 78 s on 16 vCPUs (Intel Xeon).", "rev-vdW-DF2 single point on a slab in our DFT code, with a search for lower electronic states, 3 runs (64 to 73 atoms): 122 to 1,108 s each on 16 vCPUs (AMD EPYC, Intel Xeon).", "r²SCAN+rVV10 single point on a slab in our DFT code, with a search for lower electronic states, 2 runs (64 to 73 atoms): 151 to 272 s each on 16 vCPUs (AMD EPYC, Intel Xeon).", "optB88-vdW single point on a slab in our DFT code, with a search for lower electronic states, 2 runs (64 to 73 atoms): 45 to 197 s each on 16 vCPUs (AMD EPYC, Intel Xeon).", "RPBE single point on a slab in our DFT code, with a search for lower electronic states, 2 runs (64 to 73 atoms): 29 to 173 s each on 16 vCPUs (AMD EPYC, Intel Xeon).", "searches for saddles and their ends with a learned potential, and not DFT (73 atoms): 20 s on one shared H100.", "rev-vdW-DF2 force constants of an adsorbate by finite differences in our DFT code, 2 runs (73 atoms): 932 to 965 s each on 16 vCPUs (AMD EPYC)."]}